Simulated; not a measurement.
{"formula": "Mn2Pd8Sn", "space_group": "C2/m", "property": "magnetocrystalline anisotropy and orbital moments", "method": {"name": "r²SCAN with spin–orbit coupling, in the projected form, by second variation, summed by tetrahedra", "program": "dft", "known_error": "On 20 ferromagnetic metals in our tests, given their measured structures and orders, it had the measured easy direction for 16 and the anisotropy constant within a factor of two for 10, but another order can reverse its sign. r²SCAN has no unique form for spins that can tilt. On 60 random magnets with small cells, in the DFT code but with smearing, older PAW data and coarser k-meshes, the spin–orbit part in its multicollinear form, which we trust less, differed from the projected form's by a median of 21%, and had the other sign for 6. In the projected form, second variation came within 10% of self-consistent runs for 56 of the 58 of those that had both."}, "notes": ["In the calculated order, spins are opposed in all of the Mn–Mn pairs at 2.93 Å and in none at 4.03 Å. The real crystal's pattern can be another.", "The anisotropy is for 0 K, and includes the dipolar energy. We haven't tested the orbital moments against measurements.", "An element's sites are numbered as they come in the structure.", "The remaining notes are on the crystal's structure and ground state.", "r²SCAN can give a metal moments that are too large, or that the real one lacks, and can choose the wrong order."], "values": {"anisotropy_constant_MJ_per_m3": 0.13, "anisotropy_energy_meV_per_magnetic_atom": 0.071, "easy_axis": "b", "hard_axis": "[1 0 0.55]", "direction_is_clear_of_the_k_point_error": true, "orbital_moments_μB": {"spins along b": {"Mn": 0.017, "Pd4": -0.001}, "spins along [0.01 0 1]": {"Mn": 0.017, "Pd4": 0.005}}}, "structure": {"cell": {"a": 14.046, "b": 4.032, "c": 6.168, "beta": 105.43}, "sites": [["Mn", "4i", 0.2764, 0, 0.3535], ["Pd", "4i", 0.0967, 0, 0.4616], ["Pd", "4i", 0.1808, 0, 0.9164], ["Pd", "4i", 0.3544, 0, 0.8008], ["Pd", "4i", 0.4564, 0, 0.2714], ["Sn", "2a", 0, 0, 0]], "relaxed_in": "r²SCAN", "starting_structure": "a calculated one from the Alexandria database"}, "ground_state": {"method": "r²SCAN", "program": "dft", "energy_above_hull_meV_per_atom": 19, "magnetic_order": "antiferromagnetic"}, "notes_on_the_results": {"notes": ["Spin–orbit coupling is added to the collinear state by second variation. In r²SCAN the spin moments within atomic spheres are Mn ±4.16 μB.", "The easiest direction is b. Spins along [0.01 0 1] cost 0.071 meV per magnetic atom more, and along [1 0 0.55], the hardest, 0.078. The barrier between the first two is K = 0.134 MJ/m³, to within about 0.038 from the k-points and how they are summed.", "In meV per magnetic atom, the energy along [0.01 0 1] less that along b is made of +0.0255 from spin–orbit coupling in second variation with smearing, +0.0059 from removing the smearing and +0.0393 from the dipolar fields between the atoms (without a sample's shape). Half the change in each element's spin–orbit energy is Mn +0.0507, Pd −0.0076, Sn −0.0146. That splits what two elements cause together equally between them, and would add up to the first part if second order were exact.", "Orbital moments are means over a site's atoms, projected on orthogonalised (Löwdin) atomic orbitals, in second variation, and positive where parallel to the atom's spin.", "The dipolar part is summed over the spin density of the run without spin–orbit coupling. It leaves out each atom's field on itself, taking an atom to be all the points that lie nearest to it.", "In its projected form, r²SCAN sees the spin density only along the direction that is being tested, so a tilt of the spins away from that direction has no exchange field.", "The finest k-mesh has 6,561 points. The directions' energies are summed on it by tetrahedra, which have no smearing but converge more slowly with the k-mesh. The density, the spin and orbital moments and the elements' shares have a Gaussian smearing of 0.1 eV. The PAW data and the cutoff, of 528 eV, are the defaults of the DFT code."]}, "run_times": {"this_property": ["r²SCAN single point (11 atoms, 243 k-points, spin-polarised): 81 s on 8 vCPUs (Intel Xeon).", "NumPy and SciPy, dipolar sum over the spin density: 6 s on 8 vCPUs (Intel Xeon).", "r²SCAN single point with force-theorem magnetic anisotropy, continued from the converged state, 2 runs (11 atoms, 243 k-points, spin-polarised): 13 min (1,944-point k-mesh for the non-self-consistent bands) and 21 min (6,561-point k-mesh for the non-self-consistent bands) on 8 vCPUs (Intel Xeon).", "Together these used 4.8 vCPU-hours."]}}